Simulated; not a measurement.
{"formula": "Mg4Au5Sb", "space_group": "P4/mmm", "property": "electric field gradients and quadrupole couplings", "method": {"name": "r²SCAN", "program": "dft", "known_error": "In our tests on 74 crystals, 83 quadrupole couplings of various elements lay typically 10% from the measured ones, and within 25% four times in five, though small ones can be far off."}, "notes": ["Spin–orbit coupling is left out, which can move the gradients at and beside Au and Sb. In our tests it moved some heavy elements' by next to nothing, and Bi's in Bi₂Se₃ by over half."], "caution": "Some of these results are doubtful; see the notes after them.", "values": {"sites": null}, "structure": {"cell": {"a": 3.324, "c": 16.742}, "sites": [["Mg", "2g", 0, 0, 0.0958], ["Mg", "2g", 0, 0, 0.2873], ["Au", "1c", 0.5, 0.5, 0], ["Au", "2h", 0.5, 0.5, 0.1925], ["Au", "2h", 0.5, 0.5, 0.3769], ["Sb", "1b", 0, 0, 0.5]], "relaxed_in": "r²SCAN", "starting_structure": "a calculated one from the Alexandria database"}, "ground_state": {"method": "r²SCAN", "program": "dft", "energy_above_hull_meV_per_atom": 88, "magnetic_order": "none"}, "notes_on_the_results": {"notes": ["The gradients are for atoms at rest. Vzz is the tensor's principal value of largest size, in 10²¹ V/m², and η its asymmetry. C_Q is the size of eQVzz/h, for ¹⁹⁷Au, which has spin 3/2 and Q = +547 mb (Stone, IAEA, INDC(NDS)-0833, 2021). A site's number counts its element's sites in the structure's order. None is given as a value, since a gradient at Au didn't settle.", "The gradient at Au1 didn't settle, since its Vzz of about −0.22 changes by 0.30 on a coarser mesh of k-points.", "At Au2, Vzz = −4.26 along c (towards a neighbouring Au) and η = 0, so ¹⁹⁷Au has C_Q = 56.3 MHz and its NQR line at 28.2 MHz. A coarser mesh of k-points changes it by 6%.", "At Au3, Vzz = −8.61 along c (towards a neighbouring Au) and η = 0, so ¹⁹⁷Au has C_Q = 114 MHz and its NQR line at 56.9 MHz.", "By Löwdin's projections, Au2's d orbitals hold 9.83 electrons, and dxy + dx²−y² − (dxz + dyz)/2 − dz² is +0.01, with z along the axis of Vzz; Au3's d orbitals hold 9.78 electrons, and dxy + dx²−y² − (dxz + dyz)/2 − dz² is +0.02, with z along the axis of Vzz. These counts move charge from anions to cations, so they compare only between sites with like neighbours, and to about 0.03 electron. A positive imbalance makes Vzz more positive, but uneven p orbitals, which aren't counted, often outweigh it.", "Vzz at other sites: Mg1 −0.15, Mg2 +0.59, Sb −0.65. Vzz at Sb is unsure, since it changes much with the k-points.", "At another element's site that isn't called unsure, a coarser mesh of k-points may change the gradient by up to a quarter, or by 0.04 × 10²¹ V/m² where it is small."]}, "run_times": {"this_property": ["r²SCAN single point with electric field gradients (10 atoms, 2,166 k-points, 800 eV cutoff): 38 s on 16 vCPUs (AMD EPYC).", "r²SCAN single point with electric field gradients (10 atoms, 1,024 k-points, 800 eV cutoff): 78 s on 4 vCPUs (AMD EPYC).", "r²SCAN single point (10 atoms, 484 k-points): 25 s on 4 vCPUs (AMD EPYC).", "Together these used 17 vCPU-minutes."]}}